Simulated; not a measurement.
{"formula": "Hf4NiAs", "space_group": "I422", "property": "relaxed structure and formation energy", "method": {"name": "r²SCAN", "program": "dft", "known_error": "On alloys and other crystals with few anions or none in our tests, it missed measured formation enthalpies by 0.05 eV per atom and volumes by 1.5% on average. Its competing phases and elements may have used any of our builds. Put on one zero, their energies agreed within 0.13 meV per atom in nine of ten, but about one magnetic run in fifty ended in another state."}, "notes": ["A learned potential took the relaxation's first steps, and DFT finished it. No distortion of lower symmetry was looked for, except any that an order of spins or orbitals brings, so the crystal may be unstable against one.", "The values with spin–orbit coupling rest on a further run, with no atom moved. All the others leave it out.", "The hull is built from a list of measured and predicted phases of these elements, in the same method. Most of those were relaxed by a learned potential and then loosely by DFT, which in a few left the potential's cell as it was.", "In our tests the cohesive energies of 22 transition metals missed by 0.4 eV per atom on average, and a compound carries its elements' errors in proportion.", "The states at the Fermi level are averaged over about 0.1 eV.", "The formation energy is relative to hcp Hf, ferromagnetic fcc Ni and black As (not its usual form).", "Our list of phases has no other structure of this formula, so none was compared."], "values": {"formation_energy_eV_per_atom": -0.615, "energy_above_hull_meV_per_atom": 31, "cohesive_energy_eV_per_atom": 6.11, "band_gap_eV": 0.0, "states_at_fermi_level_per_eV_per_atom": 1.04, "unenhanced_sommerfeld_coefficient_mJ_per_K2_per_mol_of_atoms": 2.45, "density_g_per_cm3": 12.74, "volume_Å3_per_atom": 18.41, "magnetic_order": "none", "formation_energy_with_spin_orbit_eV_per_atom": -0.619, "band_gap_with_spin_orbit_eV": 0.0, "states_at_fermi_level_with_spin_orbit_per_eV_per_atom": 1.03, "dimensions_of_bonding": 3, "is_polar": false, "nearest_neighbours_Å": {"Ni–As": 2.67, "Hf–Ni": 2.76}, "neighbours": {"Hf": "2 Ni at 2.76 Å, 2 As at 2.76 Å and 11 Hf at 2.90 to 3.42 Å", "Ni": "2 As at 2.67 Å and 8 Hf at 2.76 Å", "As": "2 Ni at 2.67 Å and 8 Hf at 2.76 Å"}, "lowest_mixture_of_other_formulas": [{"formula": "Hf3As", "space_group": "C2/c", "share_of_atoms": 0.667, "formation_energy_eV_per_atom": -0.719, "structure_is_from": "the Materials Project"}, {"formula": "HfNi", "space_group": "Cmcm", "share_of_atoms": 0.333, "formation_energy_eV_per_atom": -0.5, "structure_is_from": "the Materials Project"}], "energy_above_that_mixture_meV_per_atom": 31}, "structure": {"cell": {"a": 6.431, "c": 5.341}, "sites": [["Hf", "8j", 0.1597, 0.6597, 0.25], ["Ni", "2a", 0, 0, 0], ["As", "2b", 0, 0, 0.5]], "relaxed_in": "r²SCAN", "before_relaxation": {"source": "a calculated one from the Alexandria database", "space_group": "I422", "cell": {"a": 6.457, "c": 5.369}, "sites": [["Hf", "8j", 0.1595, 0.6595, 0.25], ["Ni", "2a", 0, 0, 0], ["As", "2b", 0, 0, 0.5]]}}, "notes_on_the_results": {"notes": ["The relaxed crystal is itself among the listed phases, one from Alexandria.", "No lower state came from starting with parallel or opposed spins."]}, "run_times": {"relaxation_and_ground_state": ["The learned potential PET-OMat, first guess at the structure, which DFT may not use (6 atoms): 11 s on 4 vCPUs (AMD EPYC).", "r²SCAN single point, 17 runs: from 10 s (6 atoms, 288 k-points, light settings) to 57 s (12 atoms, 144 k-points, spin-polarised, light settings) on 4 vCPUs (AMD EPYC), summing to 8.5 min.", "r²SCAN relaxation (6 atoms, 7×7×7 k-mesh, 4 steps): 22 s on 4 vCPUs (AMD EPYC).", "r²SCAN single point with band energies (6 atoms, 360 k-points, bands at 197 k-points): 32 s on 4 vCPUs (AMD EPYC).", "r²SCAN single point with density of states (6 atoms, 192 k-points, 1,536-point k-mesh for the density of states): 21 s on 4 vCPUs (AMD EPYC).", "r²SCAN+SOC single point with density of states (6 atoms, 192 k-points, 1,536-point k-mesh for the density of states): 31 s on 16 vCPUs (AMD EPYC).", "Together these used 48 vCPU-minutes."]}}